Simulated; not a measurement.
{"formula": "Ca12Cu6Ga", "space_group": "Im-3", "property": "optical response and colour of a metal", "method": {"name": "r²SCAN", "program": "dft", "known_error": "In our tests on 21 metals, its reflectance near 633 nm missed the measured one by 4 percentage points in the median, but by 19 to 28 in copper, TiN and AuAl₂, and in an earlier test by 38 in VN."}, "notes": ["The spectrum is that of independent particles, without local fields or spin–orbit coupling. The free electrons' damping isn't calculated, but taken as 0.1 eV. The transitions between bands are smeared by 0.1 eV, and their lifetimes, which would smooth peaks and dips, are left out.", "A reflectance is a flat surface's at normal incidence, and the colour is that of its mirror reflection in daylight. They and ε are means over polarisations. The film is free-standing and has that mean ε, and the sunlight is AM1.5G. The sphere is far smaller than the wavelength, and a value for a range is a mean over photon energy. The dip is the lowest clear local minimum from 390 to 750 nm, and its place is only rough.", "r²SCAN puts the filled d bands of Cu too high, so any transitions from them begin too low, in a true metal by some tenths of an eV.", "The lowest plasmon is taken as the first energy at which ε₁ rises through zero with an ε₂ under 2, or under 5 if that zero is sharp. The strongest peak of energy loss can lie far higher. Over 8 eV ε₁ often grazes zero, so the plasmon can be many eV wide, and another zero could have counted. Its energy hasn't been tested against measurement."], "structure": {"cell": {"a": 10.212}, "sites": [["Ca", "24g", 0, 0.1827, 0.2965], ["Cu", "12e", 0.1161, 0, 0.5], ["Ga", "2a", 0, 0, 0]], "relaxed_in": "r²SCAN", "starting_structure": "a calculated one from the Alexandria database"}, "values": {"unscreened_plasma_energy_of_free_electrons_eV": 2.25, "lowest_plasmon_eV": 10.16, "interband_onset_eV": null, "reflectance_percent": {"450 nm": 53, "550 nm": 64, "633 nm": 60, "650 nm": 60}, "permittivity_at_633_nm": {"ε1": -7.2, "ε2": 12}, "dip_in_reflectance": {"wavelength_nm": 660, "reflectance_percent": 60}, "interband_ε2": {"0.5 eV": 112, "0.75 eV": 60, "1 eV": 26, "1.25 eV": 14, "1.5 eV": 15, "2 eV": 12, "3 eV": 5.5, "5 eV": 2.7}, "plasmonic_quality_−ε1/ε2_at_633_nm": 0.59, "colour_CIELAB": {"L*": 83, "a*": -5, "b*": 9, "C*": 11}, "sunlight_absorbed_by_an_opaque_piece_percent": 35, "daylight_through_a_10_nm_film_percent": 41, "absorption_of_a_small_sphere_in_water_um2_per_um3": {"400 to 700 nm": 37, "700 to 1350 nm": 7.2}, "mean_interband_ε2_from_800_to_2500_nm": 38}, "ground_state": {"method": "r²SCAN", "program": "dft", "energy_above_hull_meV_per_atom": 60, "magnetic_order": "none"}, "notes_on_the_results": {"notes": ["The mean ε₁ first rises through zero at 0.26 eV, but with an ε₂ of 155 that is too damped to count as a plasmon. The lowest zero that is sharp, or has little loss, is the plasmon at 10.16 eV.", "Up to 8 eV, the mean ε₂ of the transitions between bands has a local peak of 3.5 at 4.6 eV. It is already over 1 at 0.3 eV, the lowest energy that is looked at, so no onset is given. A clear window, in which it stays under 1 just above the plasmon, is looked for only where the plasmon lies under 5 eV.", "Between 0.5 and 5 eV, a small sphere of it in water absorbs with its most prominent peak at 3.94 eV, where its cross-section for each volume is 127 μm² per μm³ and ε is −2.3 + 2.8i. The sphere's plasmon needs ε₁ near −3.5 and a small ε₂."]}, "run_times": {"this_property": ["r²SCAN single point with independent-particle optics (19 atoms, 5×5×5 k-mesh, 329 bands, k·p interpolation between the k-points): 2.9 min on 4 vCPUs (Intel Xeon)."]}}